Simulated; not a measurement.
{"formula": "C7H5MgNO5", "space_group": "P2_1/c", "property": "spin–orbit splittings at the band edges", "method": {"name": "r²SCAN with spin–orbit coupling", "program": "dft", "known_error": "In our tests on 11 semiconductors with no atom heavier than tellurium, r²SCAN's split-off energies were typically 5% under the measured ones (in Carrier and Wei, arXiv:cond-mat/0403409), while its gaps are usually too narrow, and its spin splittings have had only one test against measurement (Sakano et al., arXiv:1205.3005)."}, "notes": ["The bands, and so the gap, were made self-consistent with spin–orbit coupling, with no atom moved.", "The crystal has an inversion, which with time reversal keeps every level twofold, so no band's spins are split.", "Coordinates of k are in the reciprocal axes of the conventional cell.", "The remaining notes are on the crystal's structure and ground state.", "The gap in r²SCAN+rVV10 is typically 20 to 30% too narrow, by our tests."], "values": {"r²SCAN_gap_without_the_coupling_eV": 3.38, "r²SCAN_gap_with_the_coupling_eV": 3.38, "valence_top_at": "Γ", "conduction_bottom_at": "near k = (0, 0, 0.25)", "valence_spin_splitting_meV": 0, "valence_spin_splitting_coefficient_α_eV_Å": 0, "conduction_spin_splitting_meV": 0, "conduction_spin_splitting_coefficient_α_eV_Å": 0}, "structure": {"cell": {"a": 8.795, "b": 9.82, "c": 8.519, "beta": 97.01}, "sites": [["N", "4e", 0.1275, 0.0658, 0.2896], ["H", "4e", 0.0027, 0.2374, 0.589], ["H", "4e", -0.0037, 0.5309, 0.6069], ["H", "4e", 0.2512, 0.6821, 0.066], ["H", "4e", 0.4093, 0.7148, 0.7595], ["H", "4e", 0.4574, 0.6323, 0.9099], ["Mg", "4e", 0.3583, 0.0584, 0.2074], ["C", "4e", 0.005, 0.6818, 0.0211], ["C", "4e", 0.0067, 0.5326, 0.2898], ["C", "4e", 0.1285, 0.1414, 0.4208], ["C", "4e", 0.1448, 0.6505, 0.1071], ["C", "4e", 0.1466, 0.5772, 0.2471], ["C", "4e", 0.2848, 0.1808, 0.501], ["C", "4e", 0.292, 0.5532, 0.3558], ["O", "4e", 0.2767, 0.5138, 0.493], ["O", "4e", 0.2928, 0.2518, 0.1258], ["O", "4e", 0.3852, 0.6313, 0.8115], ["O", "4e", 0.3982, 0.1407, 0.435], ["O", "4e", 0.4154, 0.5799, 0.3023]], "relaxed_in": "r²SCAN+rVV10", "starting_structure": "a measured one from the Crystallography Open Database"}, "ground_state": {"method": "r²SCAN+rVV10", "program": "dft", "energy_above_hull_meV_per_atom": 166, "magnetic_order": "none"}, "notes_on_the_results": {"notes": ["Without the coupling, neither edge is a threefold level that lies clear of the other bands, so no split-off energy is given."]}, "run_times": {"this_property": ["r²SCAN single point, 2 runs (76 atoms): 10 s (16 k-points) and 15 s (60 k-points) on 16 vCPUs (AMD EPYC).", "r²SCAN single point with band energies, 3 runs (76 atoms, 16 k-points): from 15 s (bands at 15 k-points) to 31 s (bands at 69 k-points) on 16 vCPUs (AMD EPYC), summing to 62 s.", "r²SCAN+SOC single point with band energies (76 atoms, 16 k-points, with a search for the band edges over many further k-points): 34 s on 16 vCPUs (AMD EPYC).", "Together these used 32 vCPU-minutes."]}}